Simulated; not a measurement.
{"formula": "CrNi3", "space_group": "I4/mmm", "property": "relaxed structure and formation energy", "method": {"name": "r²SCAN", "program": "dft", "known_error": "On magnetic metals in our tests, it missed measured formation enthalpies by 0.08 eV per atom and volumes by 2% on average. Its competing phases and elements may have used any of our builds. Put on one zero, their energies agreed within 0.13 meV per atom in nine of ten, but about one magnetic run in fifty ended in another state."}, "notes": ["A learned potential took the relaxation's first steps, and DFT finished it. No distortion of lower symmetry was looked for, except any that an order of spins or orbitals brings, so the crystal may be unstable against one.", "The hull is built from a list of measured and predicted phases of these elements, in the same method. Most of those were relaxed by a learned potential and then loosely by DFT, which in a few left the potential's cell as it was.", "In our tests the cohesive energies of 22 transition metals missed by 0.4 eV per atom on average, and a compound carries its elements' errors in proportion.", "The states at the Fermi level are averaged over about 0.1 eV.", "A label such as Ni1 counts that element's sites, in the structure's order.", "The formation energy is relative to antiferromagnetic bcc Cr and ferromagnetic fcc Ni.", "The relaxed crystal is itself among the listed phases, one from the Materials Project.", "r²SCAN puts the magnetic metals Cr, Fe and Co too low in energy beside many of their compounds, so one that has been made can seem unstable, most of all where that element is among its competing phases. In our tests, the formation energies of CoSb, Co₂P, Zr₂Co, HfCo₂, FeGe, FeSi and Cr₃Si lay about 0.1 to 0.2 eV per atom above measured ones, but those of Pt's alloys with Cr or Fe (CrPt₃, FePt, FePt₃ and Fe₃Pt) lay about as far below.", "r²SCAN can give a metal moments that are too large, or that the real one lacks, and can choose the wrong order."], "structure": {"cell": {"a": 3.495, "c": 7.153}, "sites": [["Cr", "2a", 0, 0, 0], ["Ni", "2b", 0, 0, 0.5], ["Ni", "4d", 0, 0.5, 0.25]], "relaxed_in": "r²SCAN", "before_relaxation": {"source": "a calculated one from the Alexandria database", "space_group": "I4/mmm", "cell": {"a": 3.513, "c": 7.152}, "sites": [["Cr", "2a", 0, 0, 0], ["Ni", "2b", 0, 0, 0.5], ["Ni", "4d", 0, 0.5, 0.25]]}}, "values": {"formation_energy_eV_per_atom": 0.02, "energy_above_hull_meV_per_atom": 20, "cohesive_energy_eV_per_atom": 4.34, "band_gap_eV": 0.0, "states_at_fermi_level_per_eV_per_atom": 1.0, "unenhanced_sommerfeld_coefficient_mJ_per_K2_per_mol_of_atoms": 2.36, "density_g_per_cm3": 8.67, "volume_Å3_per_atom": 10.92, "magnetic_order": "ferrimagnetic", "kind_of_order_is_decided_in_this_method": true, "net_moment_μB_per_formula_unit": 0.39, "dimensions_of_bonding": 3, "is_polar": false, "nearest_neighbours_Å": {"Cr–Ni": 2.47, "Ni–Ni": 2.47}, "neighbours": {"Cr": "12 Ni (4 at 2.47 and 8 at 2.50 Å) [cuboctahedron]", "Ni1": "4 Cr at 2.47 Å and 8 Ni at 2.50 Å [cuboctahedron]", "Ni2": "8 Ni (4 at 2.47 and 4 at 2.50 Å) and 4 Cr at 2.50 Å [cuboctahedron]"}, "shortest_distances_of_other_pairs_Å": {"Cr–Cr": 3.5}, "lowest_mixture_of_other_formulas": [{"formula": "Ni", "share_of_atoms": 0.75}, {"formula": "Cr", "share_of_atoms": 0.25}], "energy_above_that_mixture_meV_per_atom": 20}, "notes_on_the_results": {"notes": ["Another structure of this formula, one from the Materials Project in space group Pm-3m, lies 2 meV per atom above the crystal, which counts as a tie, and has nearly the same volume."]}, "run_times": {"relaxation_and_ground_state": ["The learned potential PET-OMat, first guess at the structure, which DFT may not use (4 atoms): 9 s on 4 vCPUs (AMD EPYC).", "r²SCAN single point, 10 runs: from 5 s (4 atoms, 800 k-points, light settings) to 33 s (8 atoms, 980 k-points, spin-polarised) on 4 vCPUs (AMD EPYC), summing to 1.9 min.", "r²SCAN single point, 3 runs (spin-polarised, light settings): from 5 s (8 atoms, 500 k-points) to 32 s (16 atoms, 256 k-points) on 16 vCPUs, summing to 50 s.", "r²SCAN relaxation (4 atoms, 864 k-points, spin-polarised, 5 steps): 13 s on 4 vCPUs (AMD EPYC).", "r²SCAN relaxation, 2 runs (spin-polarised): 15 s (4 atoms, 4,800 k-points, 5 steps) and 20 s (8 atoms, 980 k-points, 8 steps) on 16 vCPUs (AMD EPYC).", "r²SCAN single point with band energies (8 atoms, 980 k-points, bands at 242 k-points, spin-polarised): 14 s on 16 vCPUs (AMD EPYC).", "Together these used 36 vCPU-minutes."]}}